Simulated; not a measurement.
{"formula": "CuAg4", "space_group": "I4/mmm", "property": "electric field gradients and quadrupole couplings", "method": {"name": "r²SCAN", "program": "dft", "known_error": "In our tests on 74 crystals, 83 quadrupole couplings of various elements lay typically 10% from the measured ones, and within 25% four times in five, though small ones can be far off."}, "caution": "Some of these results are doubtful; see the notes after them.", "structure": {"cell": {"a": 2.862, "c": 19.7}, "sites": [["Cu", "2a", 0, 0, 0], ["Ag", "4e", 0, 0, 0.1968], ["Ag", "4e", 0, 0, 0.41]], "relaxed_in": "r²SCAN", "starting_structure": "a calculated one from the Open Quantum Materials Database"}, "values": {"sites": null}, "ground_state": {"method": "r²SCAN", "program": "dft", "energy_above_hull_meV_per_atom": 52, "magnetic_order": "none"}, "notes_on_the_results": {"notes": ["The gradients are for atoms at rest. Vzz is the tensor's principal value of largest size, in 10²¹ V/m², and η its asymmetry. C_Q is the size of eQVzz/h, for ⁶³Cu, which has spin 3/2 and Q = −220 mb (Stone, IAEA, INDC(NDS)-0833, 2021). A site's number counts its element's sites in the structure's order. None is given as a value, since a gradient at Cu didn't settle.", "The gradient at Cu didn't settle, since its Vzz of about −0.07 changes by 0.11 on a coarser mesh of k-points.", "Vzz at other sites: Ag1 −0.23, Ag2 +0.55.", "At another element's site that isn't called unsure, a coarser mesh of k-points may change the gradient by up to a quarter, or by 0.04 × 10²¹ V/m² where it is small.", "The remaining notes are on the crystal's structure and ground state.", "Another structure of this formula, one from OQMD in space group P4/nmm, lies 18 meV per atom below the crystal."]}, "run_times": {"this_property": ["r²SCAN single point with electric field gradients, 2 runs (5 atoms): 23 s (5,400 k-points) and 34 s (2,304 k-points) on 4 vCPUs."]}}